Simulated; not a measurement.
{"formula": "LaTiO3", "space_group": "R-3c", "property": "relaxed structure and formation energy", "method": {"name": "r²SCAN+U (U = 1.4 eV on Ti)", "program": "dft", "known_error": "On oxides and halides with a U in our tests, it missed measured formation enthalpies by 0.03 eV per atom and volumes by 1% on average. Its competing phases and elements may have used any of our builds. Put on one zero, their energies agreed within 0.13 meV per atom in nine of ten, but about one magnetic run in fifty ended in another state."}, "notes": ["A learned potential took the relaxation's first steps, and DFT finished it. No distortion of lower symmetry was looked for, except any that an order of spins or orbitals brings, so the crystal may be unstable against one.", "The hull is built from a list of measured and predicted phases of these elements, in the same method. Most of those were relaxed by a learned potential and then loosely by DFT, which in a few left the potential's cell as it was.", "The energies of the metals with a U, and of O₂, F₂ and Cl₂, each have a shift that is fitted to measured formation enthalpies.", "The formation energy is relative to double hcp La, Ti's fitted energy and O₂'s fitted energy.", "In our tests on six oxides and oxyhalides of Ti or V with one d electron, the gap in r²SCAN with a U was 0.1 to 0.7 eV too narrow in three, but about 0.8 too wide in the three whose measured gaps are only 0.1 to 0.2 eV.", "r²SCAN+U can choose the wrong magnetic order, or give one to a crystal that really has none.", "A U can give moments to a compound with one d electron that really has none, as it does the metal SrVO₃, and VO₂, whose ions really pair."], "caution": "Some of these results are doubtful; see the notes after them.", "values": {"formation_energy_eV_per_atom": -3.565, "energy_above_hull_meV_per_atom": 11, "band_gap_eV": 1.11, "gap_is_direct": false, "least_direct_gap_eV": 1.57, "density_g_per_cm3": 6.22, "volume_Å3_per_atom": 12.53, "magnetic_order": "antiferromagnetic", "kind_of_order_is_decided_in_this_method": true, "net_moment_μB_per_formula_unit": 0.0, "dimensions_of_bonding": 3, "is_polar": false, "nearest_neighbours_Å": {"Ti–O": 2.04, "La–O": 2.41}, "neighbours": {"La": "9 O (3 at 2.41 and 6 at 2.79 Å) [3 more O at 3.34 Å]", "Ti": "6 O at 2.04 Å [TiO₆ octahedron, angles 86 to 94°]", "O": "2 Ti at 2.04 Å (153° apart) and 3 La (1 at 2.41 and 2 at 2.79 Å)"}, "shortest_distances_of_other_pairs_Å": {"La–Ti": 3.28, "La–La": 3.98, "Ti–Ti": 3.98}, "lowest_mixture_of_other_formulas": [{"formula": "La5Ti5O17", "space_group": "P2_1/c", "share_of_atoms": 0.6, "formation_energy_eV_per_atom": -3.643}, {"formula": "La2TiO5", "space_group": "Pnma", "share_of_atoms": 0.356, "formation_energy_eV_per_atom": -3.719, "structure_is_from": "the Materials Project"}, {"formula": "Ti", "share_of_atoms": 0.044}], "energy_above_that_mixture_meV_per_atom": -56}, "measured": ["Measured on LaTiO3 (perovskite): band gap 0.2 eV (Mott insulator).", "Measured on LaTiO3 (orthorhombic perovskite, Pbnm, Pnma): band gap 0.2 eV.", "Measured on LaTiO3 (Pnma): band gap 0.1 eV (300 K, optical conductivity).", "Measured on LaTiO3 (Pnma): band gap 0.2 eV (300 K, optical conductivity).", "Measured on LaTiO3 (phase not stated): band gap 0.2 eV (Mott insulating phase, approximate).", "Measured on LaTiO3 (phase not stated): saturation moment per atom 0.0014 μB (4.2 K, weak ferromagnet).", "Measured on LaTiO3 (phase not stated): saturation moment per atom 0.0014 μB (polycrystal, 4.2 K, weak ferromagnet, approximate value).", "Measured on LaTiO3 (Pm-3m): volume 12.05 Å³/atom (diffraction)."], "structure": {"cell": {"a": 5.749, "c": 13.13}, "sites": [["La", "6a", 0, 0, 0.25], ["Ti", "6b", 0, 0, 0], ["O", "18e", 0.4184, 0, 0.25]], "relaxed_in": "r²SCAN+U (U = 1.4 eV on Ti)", "before_relaxation": {"source": "a calculated one from the Open Quantum Materials Database", "space_group": "R-3c", "cell": {"a": 5.596, "c": 13.494}, "sites": [["La", "6a", 0, 0, 0.25], ["Ti", "6b", 0, 0, 0], ["O", "18e", 0.4387, 0, 0.25]]}}, "notes_on_the_results": {"notes": ["Through its 9 O, La shares faces with 2 Ti, edges with 6 La and 6 Ti, and corners with 6 La. Through its 6 O, Ti shares faces with 2 La, edges with 6 La, and corners with 6 Ti (Ti–O–Ti 153°).", "The crystal lies 11 meV per atom above another structure of this formula, a measured one (COD 1532652) in space group Pnma. That structure has a formation energy of −3.576 eV per atom and 12.6 Å³ per atom, and is listed with 20 atoms in its primitive cell. On its own mesh of k-points, that structure's gap is 1.0 eV in r²SCAN+U (a full calculation may find another magnetic order, and a gap that differs by about 1 eV).", "The lowest calculated mixture of competing phases rests on the fitted energy of Ti, with which that metal's compounds are usually off by 0.1 eV for each of its atoms, and seldom by over 0.3. Alloys and other metal-rich compounds of Ti are left out in r²SCAN+U, and one of them might lower the mixture.", "Occupations of the d shells' natural orbitals, out of 1 for each spin, with U = 1.4 eV on Ti: Ti, majority 0.91, 0.23 × 2, 0.11 × 2 and minority 0.21 × 2, 0.11 × 2, 0.10.", "The electrons with a U may settle in several states, and this is the lowest that a search found in this cell.", "The band gap is indirect, from the zone-boundary point k = (0, 0, 1.5) to Γ. The least direct gap lies at a point near k = (0.05, 0, 0.65). Here k is in the reciprocal axes of the conventional cell."]}, "run_times": {"relaxation_and_ground_state": ["The learned potential PET-MAD, first guess at the structure, which DFT may not use (10 atoms): 13 s on 4 vCPUs (Intel Xeon).", "r²SCAN+U single point, 2 runs (10 atoms, 80 k-points, spin-polarised): 15 to 16 s each on 4 vCPUs (AMD EPYC).", "r²SCAN+U search for the lowest filling of the orbitals, 4 runs (10 atoms, 3×3×3 k-mesh, spin-polarised, light settings): 6 s to 3.4 min each on 4 vCPUs (AMD EPYC), summing to 4.4 min.", "r²SCAN+U relaxation, 5 runs (spin-polarised): from 14 s (10 atoms, 7×7×7 k-mesh, 6 steps) to 48 s (20 atoms, 72 k-points, 11 steps) on 16 vCPUs (AMD EPYC), summing to 2.3 min.", "r²SCAN+U single point, 16 runs: from 8 s (10 atoms, 50 k-points, spin-polarised, light settings) to 85 s (10 atoms, 336 k-points, spin-polarised) on 4 vCPUs (AMD EPYC), summing to 5.8 min.", "r²SCAN+U single point, 6 runs (spin-polarised): from 13 s (20 atoms, 108 k-points, light settings) to 25 s (20 atoms, 216 k-points) on 16 vCPUs (AMD EPYC), summing to 96 s.", "r²SCAN+U single point with band energies, 3 runs (10 atoms, 432 k-points, spin-polarised): from 8 s (bands at 19 k-points) to 14 s (bands at 104 k-points) on 16 vCPUs (AMD EPYC), summing to 33 s.", "Together these used 1.9 vCPU-hours."]}}